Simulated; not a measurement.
{"formula": "CuS2", "space_group": "Pa-3", "property": "orbital make-up of the electronic states", "method": {"name": "r²SCAN+rVV10, with Löwdin's projections of the states", "program": "our DFT code", "known_error": "In our tests on 61 crystals, our DFT code and VASP agreed within 0.05 eV on a centre and 1 point on a share nine times in ten, but another choice of orbitals often changes a share by 10 to 60% of itself, and typically moves a centre by 0.1 eV, or by 0.3 for an early metal's d and 0.7 for a metal's p."}, "notes": ["Our DFT code projects the states on free atoms' orbitals, made orthogonal by Löwdin's method, and our own script averages over energy, so counts and shares are approximate.", "A shell's centre is the mean energy of the middle 80% of its filled states, over all its element's atoms, and its marks are the means around their 10% and 90% points. Its count includes its share of the bonds, so a formally empty shell has one too.", "Energies are from the Fermi level, and states are counted down to −12 eV, or −17 for S 3p. A shell may have gaps between its marks, so its centre is a mean and needn't be a level. Weight in a distant band can pull a mark far out, and the centre too.", "Densities of states are of both spins, and are converged to about 5%, except beside narrow peaks and in dips. Those at the Fermi level are averaged over about 0.1 eV, so beside a steep edge they take in its tail.", "The rest of the states lies in shells that aren't named, such as most elements' outer s, or in no orbital, as between the atoms. Most metals' empty p shells aren't projected on, so their neighbours' counts and shares take in part of that weight.", "The remaining notes are on the crystal's structure and ground state.", "The measured crystal that matches it was made under high pressure, and may be only metastable at normal pressure."], "caution": "The crystal's structure or ground state is in some doubt; see the notes after the results.", "values": {"filled_shells": {"Cu 3d": {"electrons_per_atom": 9.6, "centre_eV": -2.79, "lower_mark_eV": -4.4, "upper_mark_eV": -1.3}, "S 3p": {"electrons_per_atom": 4.4, "centre_eV": -4.51, "lower_mark_eV": -8.1, "upper_mark_eV": -1.0}}, "states_at_the_fermi_level_per_eV_per_atom": 0.48, "mean_states_per_eV_per_atom_in_ranges_from_the_fermi_level": {"−1.5 to 0 eV": 0.64, "−0.3 to 0 eV": 0.53, "0 to 0.3 eV": 0.46, "0 to 1.5 eV": 0.22}, "shares_at_the_fermi_level_percent": {"S 3p": 63, "Cu 3d": 32, "the rest": 5}, "states_at_the_fermi_level_per_eV_per_atom_of_its_element": {"Cu 3d": 0.46, "S 3p": 0.45}}, "structure": {"cell": {"a": 5.757}, "sites": [["Cu", "4a", 0, 0, 0], ["S", "8c", 0.3985, 0.3985, 0.3985]], "relaxed_in": "r²SCAN+rVV10", "starting_structure": "a calculated one from the Materials Project"}, "ground_state": {"method": "r²SCAN+rVV10", "program": "our DFT code", "energy_above_hull_meV_per_atom": 0, "magnetic_order": "none"}, "notes_on_the_results": {"notes": ["Within 1.5 eV of the Fermi level the density of states, per eV and atom and averaged over about 0.1 eV, is highest (0.90) at −1.45 eV. It stays above half of that from −1.58 to +0.18 eV, which reaches beyond those 1.5 eV. Within 1.5 eV of the Fermi level it is lowest (0.000) at the upper end of that range.", "The remaining notes are on the crystal's structure and ground state.", "The crystal's relaxation began in space group Pbca with 12 atoms in the primitive cell, and ended within 0.03 Å of the higher symmetry of space group Pa-3.", "The crystal's strongest bonds, judged by their lengths, formed layers before its relaxation, and now form a three-dimensional network."]}, "run_times": {"this_property": ["Our DFT code, r²SCAN+rVV10 single point with density of states (12 atoms, 6×6×6 k-mesh, 12×12×12 k-mesh for the density of states): 17 s on 16 vCPUs (Intel Xeon)."]}}